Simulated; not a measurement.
{"material": "amorphous As₂₈Sb₈Se₃₅.₂Te₂₈.₈", "family": "chalcogenide glasses", "design": {"Ge": 0, "As": 28, "Sb": 8, "Si": 0, "Ga": 0, "chalcogens": {"Se": 55, "Te": 45}}, "nominal_atomic_percent": {"As": 28, "Sb": 8, "Se": 35.2, "Te": 28.8}, "method": "One small cell of this glass, which a learned potential quenched from the melt. r²SCAN-D3 in the DFT code relaxed the atoms without spin, in a cell whose volume the potential had set, and HSE06 was run on the result. A gap lies between a cell's highest filled and lowest empty levels at Γ. The gap without tail states leaves about four orbitals per hundred atoms out of each band. The formation energy is from the elements' crystals, with no correction. The quench is many orders of magnitude faster than any real melt's, and the glass has no hydrogen or pores, so a deposited film may be denser or lighter. This composition may crystallise or unmix when it is really melted. In tests r²SCAN-D3 lowered the potential's resting cells by 20 to 75 meV/atom, so the potential's structures are approximate. No glass with Sb and without Ge was compared with measurements. In such selenides this potential has given Sb four Se at 2.72 Å, where measured Ge–Ga–Sb–Se glasses have three at 2.58 Å, so this network may be its artefact.", "check_against_measurements": "None of these values has been checked against measurements.", "atoms_in_the_cell": {"As": 22, "Sb": 6, "Se": 28, "Te": 23}, "shows_crystalline_order": false, "formation_energy_ev_per_atom": 0.017, "relaxation": {"converged": true, "steps": 15, "energy_change_ev": -2.426, "largest_force_left_ev_per_angstrom": 0.047}, "structure_from_the_learned_potential": {"cubic_cell_side_angstrom": 13.615, "positions_angstrom": {"As": [[6.518, 5.582, 0.711], [12.972, 3.526, 5.747], [6.516, 9.573, 1.976], [4.721, 12.835, 9.74], [6.976, 1.533, 3.884], [9.42, 11.781, 10.368], [13.374, 1.238, 4.684], [5.376, 7.336, 12.915], [11.122, 0.728, 3.647], [3.012, 10.391, 7.806], [5.321, 1.308, 5.85], [12.775, 10.424, 11.485], [9.7, 6.095, 13.113], [3.005, 7.683, 10.09], [2.907, 1.958, 5.41], [4.037, 3.941, 7.947], [10.954, 3.888, 13.284], [9.534, 10.843, 2.634], [8.302, 8.713, 5.518], [4.501, 2.476, 11.073], [6.778, 10.126, 8.486], [13.324, 1.864, 0.258]], "Sb": [[10.07, 0.187, 0.059], [11.208, 6.588, 7.179], [12.485, 8.18, 0.571], [4.409, 7.002, 3.506], [9.376, 3.461, 6.069], [11.197, 11.769, 6.026]], "Se": [[4.574, 12.708, 2.117], [4.18, 8.965, 1.802], [11.815, 11.96, 3.406], [8.405, 12.763, 1.791], [9.807, 0.378, 5.609], [11.27, 10.4, 13.37], [11.702, 3.137, 7.701], [4.277, 0.234, 11.899], [8.214, 10.984, 4.685], [10.464, 3.135, 11.037], [3.234, 11.827, 5.843], [10.45, 6.924, 1.646], [11.229, 13.123, 9.501], [2.956, 3.602, 12.537], [0.799, 3.011, 2.042], [9.409, 2.597, 0.964], [3.484, 4.28, 5.606], [12.883, 12.848, 11.22], [11.175, 4.188, 4.299], [2.034, 7.535, 12.291], [5.426, 12.564, 6.381], [6.1, 2.575, 7.731], [8.734, 5.77, 7.181], [7.444, 3.829, 4.11], [8.28, 12.016, 8.264], [4.471, 5.021, 1.809], [5.634, 10.733, 10.515], [2.454, 12.034, 9.446]], "Te": [[2.094, 12.632, 2.776], [11.725, 6.864, 11.643], [0.449, 9.669, 7.72], [0.738, 5.41, 0.987], [0.965, 13.072, 0.272], [10.807, 8.955, 8.742], [10.824, 8.242, 4.899], [2.337, 1.901, 7.966], [7.447, 8.921, 13.195], [6.607, 3.227, 12.651], [1.438, 5.741, 9.24], [8.095, 0.061, 11.671], [0.743, 2.813, 11.58], [8.192, 4.321, 10.623], [0.951, 6.501, 3.544], [8.285, 8.273, 9.69], [7.352, 7.371, 3.309], [1.038, 7.101, 6.852], [13.524, 13.259, 6.729], [1.482, 10.038, 12.82], [5.049, 1.598, 2.056], [5.333, 6.401, 10.437], [0.199, 9.096, 3.142]]}}, "structure_relaxed_by_dft": {"cubic_cell_side_angstrom": 13.615, "positions_angstrom": {"As": [[6.491, 5.777, 0.807], [12.964, 3.509, 5.762], [6.641, 9.6, 2.195], [4.312, 12.609, 9.585], [6.951, 1.861, 3.896], [9.439, 11.789, 10.48], [13.316, 1.262, 4.591], [5.414, 7.582, 13.142], [10.888, 1.048, 3.997], [3.111, 10.17, 7.511], [5.451, 1.102, 5.846], [13.13, 10.553, 11.359], [10.013, 6.33, 12.992], [3.113, 7.829, 9.987], [2.998, 1.669, 5.464], [4.071, 3.639, 8.041], [10.853, 3.954, 13.282], [9.723, 10.938, 2.597], [8.481, 8.518, 5.544], [4.416, 2.119, 10.977], [6.759, 10.037, 8.544], [13.132, 1.897, 13.591]], "Sb": [[9.82, 0.361, 0.126], [11.329, 6.596, 7.632], [12.856, 8.395, 0.591], [4.228, 7.084, 3.601], [9.387, 3.392, 6.745], [11.06, 11.628, 6.148]], "Se": [[4.539, 13.103, 1.989], [4.224, 9.257, 2.179], [11.723, 11.978, 3.551], [8.366, 12.807, 1.96], [9.817, 0.352, 6.024], [11.463, 10.377, 13.11], [11.978, 3.148, 7.865], [3.747, 13.53, 11.721], [8.588, 10.766, 4.826], [10.232, 3.08, 11.103], [3.445, 11.63, 5.559], [10.768, 7.159, 1.525], [11.23, 13.038, 9.372], [2.879, 3.534, 12.174], [0.49, 3.324, 1.549], [9.208, 2.756, 1.028], [3.637, 3.987, 5.656], [12.933, 12.944, 11.013], [10.812, 3.749, 4.536], [2.119, 8.038, 12.144], [5.67, 12.328, 5.835], [6.094, 2.201, 7.842], [8.878, 5.793, 7.661], [7.399, 4.008, 4.62], [8.212, 11.967, 8.414], [4.307, 5.258, 1.723], [5.431, 10.653, 10.474], [2.141, 11.621, 9.116]], "Te": [[2.134, 12.924, 2.753], [12.178, 6.555, 11.502], [0.739, 9.383, 6.741], [0.421, 5.554, 0.052], [0.465, 13.055, 0.605], [10.841, 8.895, 9.282], [11.012, 7.982, 5.152], [2.269, 1.705, 8.007], [7.345, 9.353, 13.291], [6.303, 2.907, 12.651], [1.476, 5.913, 9.363], [7.935, 13.614, 11.692], [0.68, 2.64, 11.295], [7.93, 4.128, 10.718], [1.249, 6.731, 3.378], [8.227, 8.299, 9.959], [7.366, 7.198, 3.04], [1.361, 6.695, 6.552], [13.595, 13.144, 6.487], [1.788, 10.541, 12.763], [4.772, 2.082, 2.335], [5.453, 6.646, 10.652], [0.254, 9.282, 3.12]]}}, "run_times": ["a learned potential's quench at 0.5 K/ps in LAMMPS, 4 melts to a run, 4 runs (399 to 400 atoms): 4,329 to 7,209 s each on 4 vCPUs (AMD EPYC, Intel Xeon).", "a learned potential's quench of 6 small cells in LAMMPS (79 atoms): 348 s on 4 vCPUs (AMD EPYC).", "r²SCAN-D3 relaxation, 6 runs (79 to 82 atoms): 137 to 462 s each on 16 vCPUs (AMD EPYC).", "r²SCAN-D3 single point, 6 runs (79 to 82 atoms): 10 to 17 s each on 16 vCPUs (AMD EPYC).", "HSE06 single point, 6 runs (79 to 82 atoms): 31 to 53 s each on 16 vCPUs (AMD EPYC)."]}